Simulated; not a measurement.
{"formula": "CaNpO2(SeO3)2", "space_group": "P-1", "property": "magnetic ground state among collinear orders", "method": {"name": "r²SCAN", "program": "dft", "known_error": "On compounds of Ce, Yb and the actinides in our tests, it told rightly whether a magnet has a net moment or is an antiferromagnet in 29 of 41, and gave moments to 30 of 43 that have no magnetic order."}, "notes": ["The moments are spins alone, and a site's is that within a sphere whose radius is about 0.4 of its atom's shortest bond.", "A label such as O1 counts that element's sites, in the structure's order.", "The values with spin–orbit coupling rest on a further run, with no atom moved and the spins started along c. All the others leave it out. A small change in an actinide's spin doesn't show that the coupling matters little.", "A partly filled 5f shell has several states in r²SCAN, and a calculation can end in one that is up to 0.1 eV per atom above the lowest, with another gap and another ranking of the magnetic orders.", "The moments on neptunium are the spins alone, without the orbital moment, which opposes the spin and is usually as large or larger. The real moments on neptunium, and their order, may be quite different, or they may vanish.", "r²SCAN puts the filled 5f levels of neptunium too high and the empty ones too low, so the real gap may be much wider than r²SCAN's, as it was by 1.5 to 2 eV in our tests of three dioxides.", "With spin–orbit coupling a gap in r²SCAN is usually too narrow, so it needn't be nearer the real one than the gap without."], "caution": "Some of these results are doubtful; see the notes after them.", "values": {"magnetic_order": "antiferromagnetic", "kind_of_order_is_decided_in_this_method": false, "net_moment_μB_per_formula_unit": 0.0, "site_moments_μB": {"Np": [0.8, -0.8], "O1": [0.04, -0.04], "O6": [0.03, -0.03]}, "with_spin_orbit": {"sizes_of_spin_moments_μB": {"Np": 0.73}}, "without_it_on_the_same_k_points": {"sizes_of_spin_moments_μB": {"Np": 0.8}}, "list_of_orders": [{"order": "spins opposed in all of the Np–Np pairs at 4.27 Å, all at 5.56 Å, all at 5.97 Å and all at 7.41 Å", "energy_meV_per_magnetic_atom": -0.2}, {"order": "spins opposed in all of the Np–Np pairs at 4.27 Å, all at 5.56 Å, all at 5.97 Å and none at 7.41 Å", "energy_meV_per_magnetic_atom": -0.2}, {"order": "the ground state's order (spins opposed in all of the Np–Np pairs at 4.27 Å, none at 5.56 Å, all at 5.97 Å and all at 7.41 Å)", "energy_meV_per_magnetic_atom": -0.2}, {"order": "spins opposed in all of the Np–Np pairs at 4.27 Å, none at 5.56 Å, none at 5.97 Å and all at 7.41 Å", "energy_meV_per_magnetic_atom": -0.2}, {"order": "parallel spins", "energy_meV_per_magnetic_atom": 0}]}, "structure": {"cell": {"a": 5.555, "b": 6.667, "c": 11.026, "alpha": 103.17, "beta": 93.53, "gamma": 111.08}, "sites": [["Ca", "2i", 0.1694, 0.247, 0.4354], ["Np", "2i", 0.3325, 0.734, 0.8316], ["Se", "2i", 0.1856, 0.1853, 0.8741], ["Se", "2i", 0.2389, 0.706, 0.3514], ["O", "2i", 0.0558, 0.6448, 0.9056], ["O", "2i", 0.0567, 0.5197, 0.6501], ["O", "2i", 0.1765, 0.9023, 0.4544], ["O", "2i", 0.1742, 0.9795, 0.7468], ["O", "2i", 0.3911, 0.4176, 0.8394], ["O", "2i", 0.3935, 0.1816, 0.249], ["O", "2i", 0.3909, 0.1286, 0.9715], ["O", "2i", 0.4291, 0.6252, 0.436]], "relaxed_in": "r²SCAN", "starting_structure": "a guess, made by putting other elements into another crystal's structure, and relaxing or resizing it with learned potentials"}, "ground_state": {"method": "r²SCAN", "program": "dft", "energy_above_hull_meV_per_atom": 0}, "notes_on_the_results": {"notes": ["By their coarse meshes of k-points, the list's energies can be several meV off.", "The lowest orders that were compared lie within 1 meV per magnetic atom of each other, so in this method the crystal would order only below about 10 K, if at all, unless other pairs of spins couple more strongly.", "The magnetic order is undecided, since the lowest states are too close to rank with confidence. One of them has a net moment of 1.0 μB per formula unit, and the values are for another. Spins are opposed in all of the Np–Np pairs at 4.27 Å and in none at 5.56 Å. The spins form alternating (001) layers, 3.6 to 7.0 Å apart.", "This is the lowest state found from 17 collinear starts. The list's distances and energies, per Np, are from rougher runs with fewer k-points, on the structure relaxed from parallel spins. With the full k-points, and relaxed only where that promised a gain, this state lies 0.3 meV per Np below parallel spins. Relaxing this order promised next to no gain, so its structure is the one to which the parallel start relaxed. The gap depends on the order: in r²SCAN and on the same k-points, another state, with a net moment of 1.0 μB per formula unit, has a gap that is 0.11 eV narrower. The list leaves out further states, from −0.2 up."]}}